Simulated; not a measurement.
{"formula": "ZrVZn4", "space_group": "F-43m", "property": "electric field gradients and quadrupole couplings", "method": {"name": "r²SCAN", "program": "dft", "known_error": "In our tests on 74 crystals, none a known magnet or with a U, 83 quadrupole couplings lay typically 10% from the measured ones, but small ones can be far off, and in four salts with nearly degenerate d orbitals Fe's Mössbauer splittings were mostly 1.6 to 3 times too large."}, "notes": ["The gradients are for atoms at rest. Vzz is the tensor's principal value of largest size. A coupling is the size of eQVzz/h, for the isotope's tabulated quadrupole moment Q (Stone, IAEA, INDC(NDS)-0833, 2021).", "The gradients are those of the magnetic state, whose order, uneven filling of the orbitals or slight distortion can give a site a gradient or an asymmetry that the structure's symmetry forbids. Where it makes a site's atoms differ, the largest is given. An NQR line leaves out the hyperfine field of that order, which would split it.", "The remaining notes are on the crystal's structure and ground state.", "r²SCAN can give a metal moments that are too large, or that the real one lacks, and can choose the wrong order."], "structure": {"cell": {"a": 7.161}, "sites": [["Zr", "4a", 0, 0, 0], ["V", "4c", 0.25, 0.25, 0.25], ["Zn", "16e", 0.6249, 0.6249, 0.6249]], "relaxed_in": "r²SCAN", "starting_structure": "a calculated one from the Alexandria database"}, "values": {"sites": {"Zr": {"Vzz_1e21_V_per_m2": 0.0}, "V": {"Vzz_1e21_V_per_m2": 0.0}, "Zn": {"Vzz_1e21_V_per_m2": 0.93, "asymmetry": 0.0, "Vzz_axis": "along ⟨111⟩", "isotope": "67Zn", "quadrupole_coupling_size_MHz": 2.75, "highest_NQR_line_MHz": 0.824}}}, "ground_state": {"method": "r²SCAN", "program": "dft", "energy_above_hull_meV_per_atom": 0, "magnetic_order": "ferromagnetic"}, "notes_on_the_results": {"notes": ["Among the atoms of Zn, Vzz lies along 4 different directions."]}, "run_times": {"this_property": ["r²SCAN single point with electric field gradients (6 atoms, 16×16×16 k-mesh, spin-polarised): 23 s on 16 vCPUs (AMD EPYC).", "r²SCAN single point with electric field gradients (6 atoms, 2,000 k-points, spin-polarised): 44 s on 4 vCPUs (AMD EPYC).", "Together these used 9.1 vCPU-minutes."]}}